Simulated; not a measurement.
{"formula": "MnRhP", "space_group": "Pnma", "property": "magnetocrystalline anisotropy and orbital moments", "method": {"name": "r²SCAN with spin–orbit coupling, in the projected form, by second variation, summed by tetrahedra, without the spins' canting", "program": "dft", "known_error": "On 20 ferromagnetic metals in our tests, given their measured structures and orders, it had the measured easy direction for 16 and the anisotropy constant within a factor of two for 10, but another order can reverse its sign. r²SCAN has no unique form for spins that can tilt. On 60 random magnets with small cells, in the DFT code but with smearing, older PAW data and coarser k-meshes, the spin–orbit part in its multicollinear form, which we trust less, differed from the projected form's by a median of 21%, and had the other sign for 6."}, "notes": ["The anisotropy field is 2K/M, the magnetic hardness is √(K/μ₀M²), and the bound on the energy product is for a coercivity as large as that field.", "The anisotropy is for 0 K, and includes the dipolar energy. We haven't tested the orbital moments against measurements.", "The remaining notes are on the crystal's structure and ground state.", "r²SCAN can give a metal moments that are too large, or that the real one lacks, and can choose the wrong order.", "r²SCAN's large moments on Mn made several metals' volumes over 5% too large in our tests."], "values": {"anisotropy_constant_MJ_per_m3": 0.36, "anisotropy_energy_meV_per_magnetic_atom": 0.089, "easy_axis": "b", "hard_axis": "c", "direction_is_clear_of_the_k_point_error": true, "anisotropy_field_T": 0.93, "magnetic_hardness_parameter": 0.69, "bound_on_the_energy_product_kJ_per_m3": 185, "spin_magnetisation_T": 0.96, "orbital_moments_μB": {"spins along b": {"Mn": 0.014, "Rh": 0.011, "P": 0.001}, "spins along a": {"Mn": 0.018, "Rh": 0.011, "P": 0.002}}}, "measured": ["Measured on MnRhP (Fe2P type, P-62m): saturation moment per atom 1 μB.", "Measured on MnPRh (P-62m): saturation moment per atom 1.067 μB (single crystal, 2 K, SQUID magnetometry)."], "structure": {"cell": {"a": 6.191, "b": 3.653, "c": 7.095}, "sites": [["Mn", "4c", 0.0294, 0.25, 0.1671], ["Rh", "4c", 0.1503, 0.25, 0.5694], ["P", "4c", 0.26, 0.25, 0.8775]], "relaxed_in": "r²SCAN", "starting_structure": "a calculated one from the Open Quantum Materials Database"}, "ground_state": {"method": "r²SCAN", "program": "dft", "energy_above_hull_meV_per_atom": 0, "magnetic_order": "ferromagnetic"}, "notes_on_the_results": {"notes": ["Spin–orbit coupling is added to the collinear state by second variation. In r²SCAN the spin moments within atomic spheres are Mn 3.57, Rh −0.11, P −0.12 μB.", "The easiest direction is b. Spins along a cost 0.089 meV per magnetic atom more, and along c, the hardest, 0.434. The barrier between the first two is K = 0.355 MJ/m³, to within about 0.044 from the k-points and how they are summed.", "In meV per magnetic atom, the energy along a less that along b is made of +0.081 from spin–orbit coupling in second variation with smearing, −0.001 from removing the smearing and +0.010 from the dipolar fields between the atoms (without a sample's shape). Half the change in each element's spin–orbit energy is Mn −0.006, Rh +0.086, P −0.001. That splits what two elements cause together equally between them, and would add up to the first part if second order were exact.", "Orbital moments are means over a site's atoms, projected on orthogonalised (Löwdin) atomic orbitals, in second variation, and positive where parallel to the atom's spin.", "The dipolar part is summed over the spin density of the run without spin–orbit coupling. It leaves out each atom's field on itself, taking an atom to be all the points that lie nearest to it. With touching spheres as the atoms, it would be +0.009 meV per magnetic atom, in place of +0.010.", "In its projected form, r²SCAN sees the spin density only along the direction that is being tested, so a tilt of the spins away from that direction has no exchange field. Symmetry lets the spins cant when they lie along some of these directions. The projected form leaves out the energy of that canting, which can exceed the whole anisotropy, and reverse its sign.", "The finest k-mesh has 2,048 points. The directions' energies are summed on it by tetrahedra, which have no smearing but converge more slowly with the k-mesh. The density, the spin and orbital moments and the elements' shares have a Gaussian smearing of 0.1 eV. The PAW data and the cutoff, of 528 eV, are the defaults of the DFT code."]}, "run_times": {"this_property": ["r²SCAN single point (12 atoms, 256 k-points, spin-polarised): 30 s on 4 vCPUs (Intel Xeon).", "NumPy and SciPy, dipolar sum over the spin density: 7 s on 4 vCPUs (Intel Xeon).", "r²SCAN single point with force-theorem magnetic anisotropy, continued from the converged state (12 atoms, 256 k-points, 2,048-point k-mesh for the non-self-consistent bands, spin-polarised): 4.8 min on 4 vCPUs (Intel Xeon).", "Together these used 22 vCPU-minutes."]}}